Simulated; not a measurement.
{"formula": "ScCd2Sn", "space_group": "P4/mmm", "property": "Bader charges", "method": {"name": "r²SCAN, with Bader's analysis of the density", "program": "our DFT code", "known_error": "In our tests on over 100 crystals, our DFT code's and VASP's mean charges of an element differed by 0.01 e in the median, and by about 0.3 e at most, in perchlorates, where our DFT code's match a calculation with all the electrons."}, "notes": ["A Bader charge is not an oxidation state: in a salt it's usually smaller, and in an alloy it also counts how the atoms share the space.", "Our own script averages the atoms' charges, and gives any maximum of the density on a bond between two like atoms of a non-metal or metalloid to those atoms.", "Electrons between the atoms, as in an electride, count as an atom's unless the density has a maximum there.", "The values leave out spin–orbit coupling."], "values": {"mean_charges_e": {"Sc": 1.42, "Cd": -0.29, "Sn": -0.83}, "mean_basin_volumes_Å3": {"Sc": 12.8, "Cd": 22.7, "Sn": 28.6}}, "structure": {"cell": {"a": 4.318, "c": 4.661}, "sites": [["Sc", "1a", 0, 0, 0], ["Cd", "2e", 0, 0.5, 0.5], ["Sn", "1c", 0.5, 0.5, 0]], "relaxed_in": "r²SCAN", "starting_structure": "a calculated one from the Open Quantum Materials Database"}, "ground_state": {"method": "r²SCAN", "program": "our DFT code", "energy_above_hull_meV_per_atom": 0, "magnetic_order": "none"}, "run_times": {"this_property": ["Our DFT code, r²SCAN single point with Bader charges (4 atoms, 2,366 k-points): 39 s on 4 vCPUs (Intel Xeon)."]}}